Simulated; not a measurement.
{"formula": "RhSeF", "space_group": "P3m1", "property": "electronic permittivity and Born charges", "method": {"name": "HSE06 perturbation theory, with the ions held, on the structure from r²SCAN+rVV10", "program": "dft", "known_error": "In our tests of HSE06 on 19 crystals without moments, the electronic permittivity was typically 2% from the measured one, and at worst 35% too low."}, "notes": ["The indices and the reflectance, at normal incidence, hold well below the gap and above the vibrations, and the polarisability is by Clausius and Mossotti's relation. A single permittivity is a mean over directions, and the single index and the reflectance follow from the mean electronic permittivity. The principal indices are listed lowest first, and the birefringence is their spread.", "Tensors have x along a and y in the plane of a and b, and a Born tensor is that of the atom at its site's listed position, with a row for each direction of the field.", "The structure's stability wasn't tested in HSE06."], "caution": "Some of these results are doubtful; see the notes after them.", "structure": {"cell": {"a": 3.394, "c": 4.834}, "sites": [["Rh", "1a", 0, 0, 0], ["Se", "1b", "1/3", "2/3", 0.2677], ["F", "1c", "2/3", "1/3", 0.7602]], "relaxed_in": "r²SCAN+rVV10", "starting_structure": "a calculated one from the Open Quantum Materials Database"}, "values": {"electronic_permittivity": 7.87, "refractive_index": 2.81, "principal_refractive_indices": [2.037, 3.12, 3.12], "birefringence": 1.083, "reflectance_below_the_gap": 0.225, "electronic_polarisability_Å3_per_formula_unit": 8.02, "electronic_permittivity_tensor": [[9.73, 0, 0], [0, 9.73, 0], [0, 0, 4.15]], "born_charges_e": [{"site": "Rh", "mean": 0.86, "tensor": [[0.92, 0, 0], [0, 0.92, 0], [0, 0, 0.74]]}, {"site": "Se", "mean": 1.19, "tensor": [[1.45, 0, 0], [0, 1.45, 0], [0, 0, 0.69]]}, {"site": "F", "mean": -2.05, "tensor": [[-2.37, 0, 0], [0, -2.37, 0], [0, 0, -1.42]]}]}, "ground_state": {"method": "r²SCAN+rVV10", "program": "dft", "energy_above_hull_meV_per_atom": 0, "magnetic_order": "none"}, "notes_on_the_results": {"notes": ["Where the gap without exact exchange is narrow or closed, as it is here, HSE06's electronic permittivity can be far off.", "The remaining notes are on the crystal's structure and ground state.", "In our tests on compounds of Rh, Ir, Pd, Pt or Au with oxygen or a halogen, so narrow a gap in r²SCAN+rVV10 was typically 45 to 65% narrower than HSE06's, which may itself be too wide."]}, "run_times": {"this_property": ["HSE06 single point (3 atoms, 108 k-points): 7 s on 16 vCPUs (AMD EPYC).", "HSE06 DFPT permittivity and Born charges with their ground state (3 atoms, 108 k-points, further k-points of its own for the field's response): 25 s on 16 vCPUs (AMD EPYC).", "Together these used 8.5 vCPU-minutes."]}}